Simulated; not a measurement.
{"formula": "Mg5Cu", "space_group": "P4/mmm", "property": "orbital make-up of the electronic states", "method": {"name": "r²SCAN, with Löwdin's projections of the states", "program": "our DFT code", "known_error": "In our tests on 61 crystals, our DFT code and VASP agreed within 0.05 eV on a centre and 1 point on a share nine times in ten, but another choice of orbitals often changes a share by 10 to 60% of itself, and typically moves a centre by 0.1 eV, or by 0.3 for an early metal's d and 0.7 for a metal's p."}, "notes": ["Our DFT code projects the states on free atoms' orbitals, made orthogonal by Löwdin's method, and our own script averages over energy, so counts and shares are approximate.", "A shell's centre is the mean energy of the middle 80% of its filled states, over all its element's atoms, and its marks are the means around their 10% and 90% points. Its count includes its share of the bonds, so a formally empty shell has one too.", "Energies are from the Fermi level, and states are counted down to −12 eV. A shell may have gaps between its marks, so its centre is a mean and needn't be a level. Weight in a distant band can pull a mark far out, and the centre too.", "Densities of states are of both spins, and are converged to about 5%, except beside narrow peaks and in dips. Those at the Fermi level are averaged over about 0.1 eV, so beside a steep edge they take in its tail."], "caution": "Some of these results are doubtful; see the notes after them.", "values": {"filled_shells": {"Cu 3d": {"electrons_per_atom": 9.9, "centre_eV": -3.25, "lower_mark_eV": -3.8, "upper_mark_eV": -2.7}}, "states_at_the_fermi_level_per_eV_per_atom": 0.36, "mean_states_per_eV_per_atom_in_ranges_from_the_fermi_level": {"−1.5 to 0 eV": 0.35, "−0.3 to 0 eV": 0.35, "0 to 0.3 eV": 0.36, "0 to 1.5 eV": 0.38}, "shares_at_the_fermi_level_percent": {"Cu 3d": 3, "the rest": 97}, "states_at_the_fermi_level_per_eV_per_atom_of_its_element": {"Cu 3d": 0.055}}, "structure": {"cell": {"a": 3.189, "c": 11.851}, "sites": [["Mg", "1a", 0, 0, 0], ["Mg", "2g", 0, 0, 0.3731], ["Mg", "2h", 0.5, 0.5, 0.1861], ["Cu", "1d", 0.5, 0.5, 0.5]], "relaxed_in": "r²SCAN", "starting_structure": "a calculated one from the Alexandria database"}, "ground_state": {"method": "r²SCAN", "program": "our DFT code", "energy_above_hull_meV_per_atom": 39, "magnetic_order": "none"}, "notes_on_the_results": {"notes": ["Within 1.5 eV of the Fermi level the density of states, per eV and atom and averaged over about 0.1 eV, is highest (0.44) at the upper end of that range. Within 1.5 eV of the Fermi level it is lowest (0.33) at −0.55 eV.", "The rest of the states lies in shells that aren't named, such as most elements' outer s, or in no orbital, as between the atoms. At the Fermi level it is so large that the named shells are a poor description. Most metals' empty p shells aren't projected on, so their neighbours' counts and shares take in part of that weight.", "The remaining notes are on the crystal's structure and ground state.", "Learned potentials relaxed some other structures of this formula and put them higher, and DFT didn't calculate them, so one may still be lower."]}, "run_times": {"this_property": ["Our DFT code, r²SCAN single point with density of states (6 atoms, 363 k-points, 2,646-point k-mesh for the density of states): 19 s on 4 vCPUs (AMD EPYC)."]}}